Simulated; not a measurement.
{"material": "amorphous Sn₈₀In₂₀ oxide", "family": "amorphous oxide semiconductors", "design": {"base": "Sn", "second": "In", "second_percent": 20, "third": null, "third_percent": 0, "fourth": null, "fourth_percent": 0}, "nominal_atomic_percent": {"In": 6.9, "O": 65.52, "Sn": 27.59}, "method": "One cell of this glass, which learned potentials quenched from the melt and DFT then relaxed. One cell's values scatter about the glass's. Springs kept the hot anions from pairing. So fast a quench leaves more disorder than a real glass has, and the composition may really crystallise or unmix. VASP then calculated the cells in r²SCAN+rVV10 at one k-point, without spin. A cell counts as relaxed if no force is over 0.15 eV/Å. A learned potential proposes how the ions follow a strain or a field, and directions in which it slides are pinned. That can leave one cell's modulus a fifth too high. The moduli are Voigt's averages, an upper bound. Neighbours are counted within 1.32 times the cation's usual distance to its three nearest anions, and their means are over the cations. The mean bond length averages each kind of bond's median. The formation energy is from the elements' crystals and molecules, whose runs had their own cutoff and k-meshes, with no correction. The electrons' responses are plain r²SCAN's. The spectrum is of independent electrons on a finer mesh, with the empty bands raised by HSE06's shift. Tauc's line is fitted where α is 30,000 to 200,000 per cm, and no gap is given where it ends well below the cells' lowest transitions. The index is at 633 nm, from ε∞ in a finite field, with that spectrum's dispersion.", "check_against_measurements": {"summary": "Against measurements on dense films and bulk glasses of oxides and oxynitrides, this method's mean error, and its root-mean-square error in a change, were: density 1% low and 5% (45 cases); Young's modulus 18% low and 21% (29 cases); index 1% high and 3% (34 cases); dielectric constant κ 3% low and 37% (76 cases); Tauc gap 13% low and 23% (31 cases, and 1 with no value). Over amorphous materials of all sorts, they were 1% high and 2% for 50 bond lengths, and 1% high and 13% for 53 coordination numbers. No formation energy or thermal conductivity was compared.", "properties": {"density": {"bar": "met", "least_change_taken_as_resolved": "12%"}, "Young's modulus": {"bar": "missed, with an error in a change of 21% (23% among films), against a bar of 11% and 64% for predicting no change", "least_change_taken_as_resolved": "26%"}, "refractive index": {"bar": "missed, with an error in a change of 4.1% among films, against a bar of 3.5% and 19% for predicting no change", "least_change_taken_as_resolved": "7%"}, "dielectric constant κ": {"bar": "missed, with an error in a change of 37% (45% among films), against a bar of 15% and 90% for predicting no change", "least_change_taken_as_resolved": "57%"}, "mean bond length": {"bar": "missed, with an error in a change of 2.7% among films, against a bar of 2% and 22% for predicting no change", "least_change_taken_as_resolved": "4%"}, "mean coordination number": {"bar": "missed, with an error in a change of 13% (15% among films), against a bar of 10% and 69% for predicting no change", "least_change_taken_as_resolved": "17%"}}}, "atoms_in_the_cell": {"In": 6, "O": 65, "Sn": 28}, "density_g_per_cm3": 6.546, "youngs_modulus_gpa": 112.176, "mean_coordination": 5.794, "mean_bond_length_angstrom": 2.075, "formation_energy_ev_per_atom": -1.745, "bulk_modulus_gpa": 112.812, "shear_modulus_gpa": 42.036, "failures": [], "structure_from_the_learned_potential": {"cubic_cell_side_angstrom": 10.867, "positions_angstrom": {"In": [[1.118, 3.602, 4.489], [2.914, 0.715, 9.99], [8.209, 3.923, 4.603], [5.952, 3.672, 9.023], [3.364, 8.363, 8.88], [7.615, 0.484, 9.372]], "O": [[1.314, 9.631, 6.446], [1.64, 2.052, 3.051], [2.231, 3.989, 6.265], [4.924, 1.406, 3.089], [8.279, 8.964, 4.523], [6.883, 7.518, 6.201], [2.993, 7.116, 1.838], [4.127, 8.324, 4.526], [9.766, 0.123, 7.686], [3.263, 7.427, 6.87], [9.654, 3.956, 10.174], [6.157, 10.653, 10.865], [10.779, 7.334, 4.74], [3.114, 0.141, 4.73], [7.504, 5.518, 0.386], [6.059, 7.522, 2.638], [4.094, 1.694, 0.611], [0.496, 5.556, 0.774], [2.609, 4.054, 1.264], [7.799, 5.938, 4.213], [1.745, 4.214, 9.673], [2.212, 6.374, 4.134], [1.19, 8.019, 8.58], [6.741, 10.488, 7.791], [10.25, 9.774, 10.084], [4.98, 7.517, 0.108], [0.527, 8.016, 1.327], [10.191, 0.149, 4.288], [1.685, 9.099, 3.597], [10.811, 4.737, 3.31], [1.193, 10.739, 1.744], [4.958, 5.647, 5.021], [0.225, 5.373, 8.002], [9.157, 8.386, 7.039], [9.907, 2.83, 4.857], [4.339, 1.873, 6.563], [9.773, 7.072, 9.757], [3.623, 10.407, 8.228], [4.893, 4.679, 7.396], [8.922, 1.353, 10.563], [1.139, 1.392, 5.687], [2.158, 1.708, 8.215], [9.176, 7.064, 2.133], [3.365, 3.708, 3.996], [7.501, 8.288, 10.823], [5.762, 10.435, 5.51], [8.054, 0.672, 5.544], [7.01, 2.19, 8.121], [10.22, 2.881, 7.592], [5.428, 7.58, 8.474], [6.367, 3.083, 5.348], [4.13, 9.726, 1.975], [6.642, 2.661, 0.061], [4.927, 5.191, 2.145], [7.836, 1.465, 2.321], [7.365, 5.251, 8.604], [1.114, 1.652, 10.61], [10.288, 2.482, 1.532], [8.917, 5.186, 6.339], [6.498, 10.179, 2.699], [9.299, 10.022, 1.628], [5.034, 5.092, 10.063], [7.872, 4.058, 2.499], [2.707, 6.656, 10.008], [2.697, 9.579, 10.535]], "Sn": [[7.46, 9.438, 6.297], [9.488, 8.249, 0.494], [2.262, 9.001, 1.524], [8.476, 3.143, 0.815], [2.72, 0.479, 6.711], [3.741, 5.695, 0.547], [10.514, 0.517, 0.563], [8.436, 10.643, 3.355], [6.032, 1.224, 1.394], [9.236, 4.636, 8.258], [1.993, 8.0, 5.326], [5.907, 8.927, 1.13], [9.988, 1.323, 6.117], [4.349, 3.762, 5.696], [4.717, 10.164, 3.859], [3.438, 2.6, 2.355], [0.743, 3.579, 0.454], [5.145, 6.65, 6.743], [1.241, 0.22, 3.799], [0.327, 6.542, 2.758], [0.774, 6.329, 9.719], [7.378, 6.017, 2.275], [1.271, 3.489, 7.915], [6.518, 6.62, 9.917], [8.911, 7.028, 5.457], [6.295, 1.348, 6.413], [4.208, 6.606, 3.422], [10.669, 9.264, 8.064]]}}, "structure_relaxed_by_dft": {"cubic_cell_side_angstrom": 10.863, "positions_angstrom": {"In": [[1.129, 3.62, 4.483], [2.917, 0.713, 9.975], [8.212, 3.922, 4.596], [5.954, 3.658, 9.039], [3.355, 8.354, 8.876], [7.672, 0.422, 9.346]], "O": [[1.31, 9.626, 6.45], [1.647, 2.057, 3.043], [2.243, 3.986, 6.271], [4.931, 1.412, 3.085], [8.287, 8.962, 4.514], [6.871, 7.51, 6.192], [3.002, 7.118, 1.837], [4.115, 8.325, 4.527], [9.756, 0.129, 7.688], [3.247, 7.404, 6.87], [9.647, 3.953, 10.183], [6.163, 10.662, 10.853], [10.774, 7.323, 4.74], [3.115, 0.145, 4.717], [7.506, 5.556, 0.383], [6.045, 7.532, 2.633], [4.086, 1.695, 0.607], [0.503, 5.543, 0.785], [2.619, 4.052, 1.265], [7.795, 5.94, 4.213], [1.75, 4.205, 9.677], [2.211, 6.354, 4.129], [1.179, 8.014, 8.585], [6.739, 10.448, 7.793], [10.222, 9.781, 10.063], [4.972, 7.531, 0.095], [0.529, 8.004, 1.297], [10.187, 0.162, 4.275], [1.672, 9.095, 3.596], [10.78, 4.739, 3.319], [1.191, 10.734, 1.743], [4.957, 5.64, 5.022], [0.224, 5.376, 8.013], [9.155, 8.384, 7.039], [9.918, 2.85, 4.871], [4.34, 1.86, 6.558], [9.756, 7.059, 9.765], [3.623, 10.389, 8.207], [4.89, 4.669, 7.407], [8.914, 1.351, 10.561], [1.137, 1.384, 5.685], [2.157, 1.707, 8.208], [9.164, 7.071, 2.134], [3.373, 3.708, 4.001], [7.497, 8.315, 10.803], [5.766, 10.434, 5.502], [8.055, 0.682, 5.546], [7.001, 2.158, 8.14], [10.212, 2.873, 7.609], [5.429, 7.586, 8.464], [6.369, 3.078, 5.352], [4.121, 9.731, 1.971], [6.631, 2.705, 0.093], [4.941, 5.187, 2.144], [7.831, 1.471, 2.321], [7.358, 5.24, 8.606], [1.116, 1.645, 10.6], [10.292, 2.471, 1.545], [8.921, 5.188, 6.344], [6.498, 10.171, 2.699], [9.303, 10.023, 1.628], [5.037, 5.098, 10.062], [7.87, 4.064, 2.493], [2.7, 6.654, 10.009], [2.685, 9.578, 10.522]], "Sn": [[7.452, 9.425, 6.282], [9.476, 8.255, 0.491], [2.258, 8.995, 1.516], [8.481, 3.129, 0.828], [2.721, 0.48, 6.702], [3.74, 5.692, 0.547], [10.514, 0.518, 0.562], [8.431, 10.644, 3.35], [6.03, 1.235, 1.38], [9.233, 4.634, 8.263], [1.988, 7.988, 5.317], [5.902, 8.938, 1.119], [9.986, 1.329, 6.115], [4.357, 3.755, 5.703], [4.718, 10.16, 3.854], [3.449, 2.606, 2.359], [0.751, 3.566, 0.46], [5.136, 6.637, 6.746], [1.242, 0.223, 3.791], [0.305, 6.541, 2.748], [0.766, 6.33, 9.733], [7.361, 6.02, 2.277], [1.271, 3.494, 7.915], [6.513, 6.629, 9.907], [8.903, 7.024, 5.457], [6.299, 1.343, 6.419], [4.208, 6.602, 3.424], [10.669, 9.266, 8.051]]}}, "run_times": ["melt and quench on the learned potential PET-MAD-S 1.6, 6 runs (96 to 104 atoms): 1,896 to 4,883 s each on 16 vCPUs (AMD EPYC, Intel Xeon).", "r²SCAN+rVV10 relaxation in VASP, 6 runs (96 to 104 atoms): 364 to 934 s each on 16 vCPUs (AMD EPYC, Intel Xeon).", "r²SCAN response to a field in VASP, 4 runs (96 to 104 atoms): 1,801 to 4,239 s each on 16 vCPUs (AMD EPYC, Intel Xeon).", "r²SCAN+rVV10 force constants in VASP, 4 runs (96 to 104 atoms): 790 to 1,004 s each on 16 vCPUs (AMD EPYC, Intel Xeon).", "r²SCAN+rVV10 elastic constants in VASP, 5 runs (96 to 104 atoms): 1,109 to 3,283 s each on 16 vCPUs (AMD EPYC, Intel Xeon).", "HSE06 levels in VASP, 4 runs (96 to 104 atoms): 212 to 409 s each on 16 vCPUs (AMD EPYC, Intel Xeon).", "r²SCAN optical spectrum in VASP, 4 runs (96 to 104 atoms): 1,301 to 1,576 s each on 16 vCPUs (Intel Xeon).", "r²SCAN+rVV10 elastic constants in VASP, with no result: 1,453 s on 16 vCPUs (Intel Xeon)."]}